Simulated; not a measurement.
{"formula": "C12H10CoN2O6", "space_group": "C2/c", "property": "band gap", "method": {"name": "HSE06, without phonons or spin–orbit coupling", "program": "dft", "known_error": "In our tests on 44 magnetic insulators of 3d metals, HSE06 missed the measured gap, mostly an edge of absorption, by 0.7 eV on average, and was usually too wide."}, "notes": ["Whether the gap is direct is judged in the zone of the magnetic cell, which is twice as large as the crystal's primitive cell and folds its bands.", "Excitations within a partly filled d shell can absorb light far below this gap.", "The remaining notes are on the crystal's structure and ground state.", "r²SCAN+rVV10 can choose the wrong magnetic order, or give one to a crystal that really has none."], "values": {"band_gap_eV": 3.31, "gap_type": "indirect, but nearly direct", "least_direct_gap_eV": 3.32}, "structure": {"cell": {"a": 11.088, "b": 7.823, "c": 12.848, "beta": 99.31}, "sites": [["N", "8f", 0.0654, 0.0896, 0.3428], ["H", "8f", 0.1262, 0.2962, 0.0268], ["H", "8f", 0.1509, 0.2392, 0.4635], ["H", "8f", 0.1872, 0.4354, 0.2022], ["H", "8f", 0.2133, 0.0112, 0.084], ["H", "8f", 0.2492, 0.2654, 0.2602], ["Co", "4e", 0, 0.2943, 0.25], ["C", "8f", 0.0229, 0.3748, 0.6476], ["C", "8f", 0.0285, 0.0667, 0.8061], ["C", "8f", 0.0437, 0.2084, 0.874], ["C", "8f", 0.1127, 0.1879, 0.9738], ["C", "8f", 0.1277, 0.1087, 0.4399], ["C", "8f", 0.1585, 0.0288, 0.0069], ["O", "8f", 0.0391, 0.4891, 0.3631], ["O", "8f", 0.1374, 0.3654, 0.6712], ["O", "8f", 0.1776, 0.3117, 0.2142]], "relaxed_in": "r²SCAN+rVV10", "starting_structure": "a measured one from the Crystallography Open Database"}, "ground_state": {"method": "r²SCAN+rVV10", "program": "dft", "energy_above_hull_meV_per_atom": 179, "band_gap_eV": 1.68, "magnetic_order": "antiferromagnetic"}, "run_times": {"this_property": ["HSE06 single point with band energies (124 atoms, 4 k-points, bands at 7 k-points, spin-polarised): 2.4 min on 32 vCPUs (AMD EPYC)."]}}